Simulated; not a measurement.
{"formula": "Cd7ZnTe8", "space_group": "F-43m", "property": "core-level shift in X-ray photoemission", "of": {"line": "Zn 2p", "reference": "zinc, in space group 194"}, "method": {"name": "r²SCAN without spin–orbit coupling, with a core electron taken out of one atom in a supercell of 64 atoms, and the valence electrons relaxed (ΔSCF). Our own script subtracts the reference crystal's result", "program": "VASP 6.6.1, with our DFT code and pydefect 0.10.1 for a charged supercell's images", "known_error": "In our tests on 31 lines of mostly covalent crystals with a gap and no oxygen or halogen, it missed the measured shifts by 0.3 eV on average, usually too high, and by about 0.9 in diamond, AlN and ZnS, while in ionic oxides most shifts were about 1 eV too high."}, "notes": ["The hole leaves the supercell charged. The screening part includes a correction of +0.21 eV for its periodic images, with the electrons' permittivity of 7.6 that our DFT code gives in r²SCAN.", "Counted from the valence band's top, as the known error's measurements of such crystals are too, a shift tells as much of that top as of the atom's charge. Counted from the Fermi level, as most spectra are, the line would lie higher by up to that top's real distance from the conduction band. The top is r²SCAN's, whose error differs between kinds of state, so a small shift between two crystals with unlike tops may be the functional's.", "If the valence band's top is mainly of the p states of Te, spin–orbit coupling would raise it, and the shift with it, by tenths of an eV.", "A positive shift is a higher binding energy than the reference's. The initial-state part is from the level's depth in the ground state, and the screening part is positive where the hole is screened less well than in the reference. Satellites, vibrations and surfaces are left out.", "The level's depth is from the crystal's own cell, and the screening part from two runs of the supercell with the same settings, with the hole and without. There the hole's atom is a species of its own, and the others may have softer PAW files.", "The reference was calculated at its measured structure.", "The remaining notes are on the crystal's structure and ground state.", "Without spin–orbit coupling, a narrow gap in r²SCAN+rVV10 of a compound of Sb, Te, Hg or Tl can be too wide as well as too narrow.", "With spin–orbit coupling a gap in r²SCAN+rVV10 is usually too narrow, so it needn't be nearer the real one than the gap without."], "caution": "The crystal's structure or ground state is in some doubt; see the notes after the results.", "structure": {"cell": {"a": 12.924}, "sites": [["Cd", "4a", 0, 0, 0], ["Cd", "24g", 0.0015, 0.25, 0.25], ["Zn", "4b", 0.5, 0.5, 0.5], ["Te", "16e", 0.3804, 0.3804, 0.3804], ["Te", "16e", 0.8749, 0.8749, 0.8749]], "relaxed_in": "r²SCAN+rVV10", "starting_structure": "an ordered model of a disordered alloy, made by putting other elements into a structure from the Materials Project or the Crystallography Open Database and relaxing it with the learned potential PET-OMat"}, "values": {"binding_energy_from_the_valence_band_top_eV": 1021.57, "binding_energy_shift_eV": -0.23, "initial_state_part_eV": -1.19, "screening_part_eV": 0.96, "counted_from": "the valence band's top", "reference_counted_from": "the Fermi level"}, "ground_state": {"method": "r²SCAN+rVV10", "program": "our DFT code", "energy_above_hull_meV_per_atom": 7, "magnetic_order": "none"}, "notes_on_the_results": {"notes": ["The remaining notes are on the crystal's structure and ground state.", "The ground state's band edges weren't searched for again with spin–orbit coupling, so its gap with that may be too wide."]}, "run_times": {"this_property": ["Our DFT code, r²SCAN DFPT permittivity and Born charges with their ground state (16 atoms, 4×4×4 k-mesh, 6×6×6 k-mesh for the density and further k-points of its own for the field's response): 65 s on 16 vCPUs (AMD EPYC).", "pydefect, image-charge correction: 2 s on 4 vCPUs (AMD EPYC).", "Its runs, timed or not, include those on its reference."]}}